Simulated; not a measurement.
{"formula": "BaCu4As2", "space_group": "R-3m", "property": "optical response and colour of a metal", "method": {"name": "r²SCAN", "program": "dft", "known_error": "In our tests on 21 metals, its reflectance near 633 nm missed the measured one by 4 percentage points in the median, but by 19 to 28 in copper, TiN and AuAl₂, and in an earlier test by 38 in VN."}, "notes": ["The spectrum is that of independent particles, without local fields or spin–orbit coupling. The free electrons' damping isn't calculated, but taken as 0.1 eV. The transitions between bands are smeared by 0.1 eV, and their lifetimes, which would smooth peaks and dips, are left out.", "A reflectance is a flat surface's at normal incidence, and the colour is that of its mirror reflection in daylight. They and ε are means over polarisations. The film is free-standing and has that mean ε, and the sunlight is AM1.5G. The sphere is far smaller than the wavelength, and a value for a range is a mean over photon energy.", "r²SCAN puts the filled d bands of Cu too high, so any transitions from them begin too low, in a true metal by some tenths of an eV.", "The lowest plasmon is taken as the first energy at which ε₁ rises through zero with an ε₂ under 2, or under 5 if that zero is sharp. The strongest peak of energy loss can lie far higher. Over 8 eV ε₁ often grazes zero, so the plasmon can be many eV wide, and another zero could have counted. Its energy hasn't been tested against measurement.", "The remaining notes are on the crystal's structure and ground state.", "A real form can lie above another if it is made at high pressure or temperature. DFT can also misrank two forms, as r²SCAN puts rutile above anatase, and hcp Co above bcc."], "caution": "The crystal's structure or ground state is in some doubt; see the notes after the results.", "values": {"unscreened_plasma_energy_of_free_electrons_eV": 2.9, "least_unscreened_plasma_energy_over_polarisations_eV": 2.64, "polarisation_of_plasmon_and_onset": "across c", "lowest_plasmon_eV": 12.84, "interband_onset_eV": null, "reflectance_percent": {"450 nm": 43, "550 nm": 47, "633 nm": 47, "650 nm": 46}, "permittivity_at_633_nm": {"ε1": 9.0, "ε2": 18}, "interband_ε2": {"0.5 eV": 10, "0.75 eV": 8.6, "1 eV": 9.0, "1.25 eV": 9.0, "1.5 eV": 15, "2 eV": 18, "3 eV": 9.9, "5 eV": 7.8}, "colour_CIELAB": {"L*": 74, "a*": 1, "b*": 5, "C*": 5}, "sunlight_absorbed_by_an_opaque_piece_percent": 57, "daylight_through_a_10_nm_film_percent": 28, "width_of_hyperbolic_range_eV": 0.0, "absorption_of_a_small_sphere_in_water_um2_per_um3": {"400 to 700 nm": 15, "700 to 1350 nm": 4.4}, "mean_interband_ε2_from_800_to_2500_nm": 9.8}, "structure": {"cell": {"a": 4.189, "c": 24.705}, "sites": [["Ba", "3a", 0, 0, 0], ["Cu", "6c", 0, 0, 0.1445], ["Cu", "6c", 0, 0, 0.4442], ["As", "6c", 0, 0, 0.2428]], "relaxed_in": "r²SCAN", "starting_structure": "a measured one from the Crystallography Open Database"}, "ground_state": {"method": "r²SCAN", "program": "dft", "energy_above_hull_meV_per_atom": 47, "magnetic_order": "none"}, "notes_on_the_results": {"notes": ["The free electrons' plasma energy is 2.90 eV (3.0 across c and 2.6 along c). The plasmon is given for light polarised across c, where the crystal conducts best. That polarisation's ε₁ first rises through zero at 0.76 eV, but with an ε₂ of 13 that is too damped to count as a plasmon. The lowest zero that is sharp, or has little loss, is the plasmon at 12.84 eV.", "Up to 8 eV, the mean ε₂ of the transitions between bands has a local peak of 18 at 2.0 eV. For light polarised across c, the ε₂ of the transitions between bands is already over 1 at 0.3 eV, the lowest energy that is looked at, so no onset is given. A clear window, in which it stays under 1 just above the plasmon, is looked for only where the plasmon lies under 5 eV.", "At 633 nm, depending on the polarisation, it reflects 48% across c and 45% along c, a contrast of 2 points by the unrounded values.", "The absorption of a small sphere of it in water has no strong, clear peak between 0.5 and 5 eV, but rises to 51 μm² per μm³ by 5 eV. The sphere's plasmon needs ε₁ near −3.5 and a small ε₂.", "From 5.30 eV to 5.73 eV, ε₁ is negative for one polarisation and positive for another, and that is the widest of several such stretches. But to count as hyperbolic it has to be larger in size than ε₂ in both, and no such range is 0.05 eV wide. Within that stretch it comes nearest at 5.52 eV, where ε is −0.57 + 7.1i across c and 1.1 + 9.2i along c.", "The remaining notes are on the crystal's structure and ground state.", "Another structure of this formula, one from Alexandria in space group Cmmm, lies 29 meV per atom below the crystal."]}, "run_times": {"this_property": ["r²SCAN single point with independent-particle optics (7 atoms, 512 k-points, 43 empty bands): 13 min on 4 vCPUs (AMD EPYC)."]}}